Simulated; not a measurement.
{"formula": "Ti2PtAuAl2", "space_group": "P-6m2", "property": "surface energy and work function", "of": {"face": "(1 0 -1 2)", "terminations": ["PtAl, with Ti at 0.34 Å beneath it as cut", "AuAl, with Ti at 0.34 Å beneath it as cut"]}, "method": {"name": "r²SCAN on a slab", "program": "dft", "known_error": "In our r²SCAN tests on four faces of Fe and Ni, work functions were 0.25 to 1.0 eV too low, and Fe's mean surface energy matched measurement; other magnets' are untested."}, "notes": ["The slab was started in the crystal's magnetic order, and no other was tried at the face.", "The surface stress is rough: in our test on one face of a metal, it went from 0.8 to 1.9 N/m with the mesh and the thickness.", "The moments are sizes, for each element's outermost atoms, however deep those lie. Each is within a sphere whose radius is about 0.4 of its atom's shortest bond, so a change in that bond at the face changes the value by that alone.", "The slab's two sides differ, so its energy and stress are their means, and any pair of numbers is in the order of the terminations.", "The slab is bare and stoichiometric. A learned potential (PET-OMat) chose its cut and starting positions, from which r²SCAN relaxed it, with its middle held. A reconstruction may have been missed, and no other thickness was tried.", "The values leave out spin–orbit coupling.", "The remaining notes are on the crystal's structure and ground state.", "r²SCAN can give a metal moments that are too large, or that the real one lacks, and can choose the wrong order."], "caution": "Some of these results are doubtful; see the notes after them.", "values": {"mean_surface_energy_J_per_m2": 1.66, "work_function_eV": [4.31, 4.29], "mean_tensile_surface_stress_averaged_over_directions_N_per_m": 1.9, "outer_atoms_move_out_from_slab_middle_A": [{"Al": -0.15, "Pt": -0.42}, {"Au": -0.17, "Al": -0.06}], "moment_within_spheres_of_topmost_atoms_μB": [{"Ti": 0.72}, {"Ti": 0.67}], "their_moment_within_spheres_in_the_crystal_μB": [{"Ti": 0.64}, {"Ti": 0.64}]}, "structure": {"cell": {"a": 4.394, "c": 5.697}, "sites": [["Ti", "2g", 0, 0, 0.2403], ["Pt", "1c", "1/3", "2/3", 0], ["Au", "1f", "2/3", "1/3", 0.5], ["Al", "1d", "1/3", "2/3", 0.5], ["Al", "1e", "2/3", "1/3", 0]], "relaxed_in": "r²SCAN", "starting_structure": "a calculated one from the Open Quantum Materials Database", "slab": {"atoms": 30, "thickness_A": 11.4, "surface_cell": {"a": 4.39, "b": 9.51, "gamma": 90.0}}}, "ground_state": {"method": "r²SCAN", "program": "dft", "energy_above_hull_meV_per_atom": 0, "magnetic_order": "ferromagnetic"}, "notes_on_the_results": {"notes": ["Those differ slightly, which adds to the error of any difference between the runs, and can by itself fail a check.", "The cut breaks 14.4 Ti–Al (2.88 to 2.94 Å), 7.2 Au–Al (2.54 to 2.85 Å), 7.2 Pt–Al (2.54 to 2.85 Å), 7.2 Ti–Au (2.94 Å), 7.2 Ti–Pt (2.88 Å) and 4.8 Ti–Ti (2.74 to 2.96 Å) bonds per nm², for the two new faces together."]}, "run_times": {"this_property": ["The learned potential PET-OMat, first guess at the structure, which DFT may not use (6 atoms): 11 s on 4 vCPUs (Intel Xeon).", "The learned potential PET-OMat, screening and relaxations of candidate slabs, 3 runs (at most 96 atoms): from 28 s (1 face) to 2.0 min (13 faces) on 16 vCPUs (AMD EPYC), summing to 3.1 min.", "r²SCAN relaxation in a fixed cell, 4 runs (spin-polarised, cell with vacuum): from 23 s (12 atoms, 81 k-points, 5 steps) to 4.3 min (36 atoms, 35 k-points, 6 steps) on 16 vCPUs (Intel Xeon), summing to 9.4 min.", "r²SCAN single point, 6 runs (spin-polarised): from 26 s (12 atoms, 169 k-points, cell with vacuum) to 10 min (36 atoms, 70 k-points, cell with vacuum) on 16 vCPUs (Intel Xeon), summing to 21 min.", "r²SCAN single point, 3 runs (6 atoms, spin-polarised): from 45 s (2,028 k-points) to 5.3 min (2,262 k-points) on 4 vCPUs (Intel Xeon), summing to 8.7 min.", "r²SCAN relaxation in a fixed cell (24 atoms, 45 k-points, spin-polarised, cell with vacuum, 6 steps): 13 min on 16 vCPUs (Intel Xeon).", "r²SCAN single point (30 atoms, 78 k-points, spin-polarised, cell with vacuum): 21 min on 16 vCPUs (Intel Xeon).", "Together these used 18 vCPU-hours.", "These runs were for 5 cuts of its faces together."]}}